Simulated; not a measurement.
{"fragment": "HfNI3", "formula": "HfNI3", "face": "HfN(100)", "about": "Part of a network of reactions for the thermal atomic layer deposition of HfN on itself. The slab was cut from the crystal at rev-vdW-DF2's lattice (a = 4.529 Å), and is 6.9 Å thick, with its lowest 50% of atoms held and Hf and N outermost. In rev-vdW-DF2 it had the lowest surface energy of 6 endings with the film's own formula, of 6 low-index faces that aren't polar, each in its smallest cell. In rev-vdW-DF2's tests of this slab with Cl, CO and an adatom, a finer k-mesh than the energies' moved an energy of adsorption by up to 0.02 eV (1.1%), a wider cell (where the site was the same) by 0.01 eV (0.6%), and more held layers by 0.07 eV (3.0%), where the percentages are of those energies' mean size. Its low work function can bring the program's warning of density in the vacuum, but 7.5 Å more vacuum moved the energies of NH₃, NH₂ and Br by at most 0.001 eV (0.1% of their binding). Vibrations are taken on a rigid slab, so by the reduced mass the stretch of a bond to one of its N, other than H's, can be a quarter or more too low.", "method": "Plane-wave PAW DFT. rev-vdW-DF2 made the structures and vibrations, from starts that learned potentials proposed, and r²SCAN+rVV10, optB88-vdW and RPBE are single points on those structures. optB88-vdW is close kin to rev-vdW-DF2, so their agreement shows little, and RPBE has no dispersion, so it binds large fragments too weakly. A star marks what is adsorbed. Each fragment is alone in its cell on a clean face, where a film that grows is crowded and rough. Energies are electronic, with no zero-point energy unless they say so. The slab is Hf40N40, with its lowest 40 atoms held, in a cell of 1.03 nm² by 25 Å, with a dipole correction. Its k-mesh is 2×2 shifted for structures and 3×3 for energies, which are extrapolated from a Gaussian smearing of 0.2 eV. Each energy had a search for lower electronic states. rev-vdW-DF2's also tested for a magnet, and the other methods have spin only where it found one. Free molecules and solids were relaxed in rev-vdW-DF2 too, in cells and meshes of their own, and each method has one cutoff for them and the slab. Atoms count as bonded within 1.22 times the sum of their covalent radii plus 0.1 Å, and hollows of different stacking aren't told apart. Wavenumbers are with the slab held still, so by the reduced mass the stretch of a bond to one of its atoms is too low, by up to about half where that atom is much the lighter.", "search": "The learned potential PET-MAD relaxed 112 starts, which were made by docking it at random sites. It then tried 96 changes to the lowest. Another learned potential relaxed 144 more starts. DFT relaxed 2 of the proposed structures.", "known_errors": ["Against 9 binding energies of H, O and small molecules on Ru, Rh and Ir, derived from measurements, the mean absolute error was 0.33 eV (29% of the mean size) in rev-vdW-DF2, 0.49 (43%) in r²SCAN+rVV10, 0.33 (29%) in optB88-vdW and 0.29 (25%) in RPBE. In rev-vdW-DF2, all of them were too strong. RPBE's error is mostly that of NH₃ and two alkanes, which it binds too weakly or not at all. In rev-vdW-DF2, 7 differences between them of over 0.2 eV (0.61 on average) were 25% off, and 100% had the right sign. So rev-vdW-DF2 missed our pass mark (0.2 eV and 25%, with differences under 50% off and 85% right in sign). Trends between faces are barely tested. No measured case had a halogen, a precursor or a large ligand, or was on Mo or a compound.", "In all 26 whole reactions that were checked against tabulated enthalpies (of metal halides, carbonyls and RuO₄), all four methods put the way from the gaseous precursor to the film too far uphill, by a mean 1.6 to 1.9 eV a molecule (47% to 57% of the mean size). Their spread doesn't show this error, and how it's shared among the steps is unknown.", "A random 75 early fragments were searched again, about three times as hard and from another seed. In rev-vdW-DF2 that found a state over 0.1 eV lower (3% of a mean formation energy) in 6 of them, by at most 0.8 eV. The larger ones among them had had about 50 to 65 starts on PET-MAD, where later ones have 112."], "first_starts_that_became_something_else_on_PET-MAD": {"HfNI2* + I*": 1}, "formation_energy_eV": {"reaction": "Hf(solid) + 3 HI(g) + NH3(g) → HfNI3* + 3 H2(g)", "rev-vdW-DF2": -8.3, "r²SCAN+rVV10": -9.31, "optB88-vdW": -8.85, "RPBE": -6.55, "range": "2.76 eV, 33% of their mean size (1.01 eV without RPBE)", "signs": "agree"}, "in_rev-vdW-DF2": {"bonded": "Hf to 4 Hf and 1 N; I to 1 Hf (×3); N to 1 Hf", "bonds_to_the_slab_Å": {"Hf1–N(s)": [2.17], "Hf1–Hf(s)": [3.01, 3.3, 3.3, 3.41], "I2–Hf(s)": [2.99], "I3–Hf(s)": [2.98], "I4–Hf(s)": [2.99], "N5–Hf(s)": [1.97]}, "own_bonds_Å": {"Hf1–I2": 2.89, "Hf1–I3": 3.12, "Hf1–I4": 2.89, "Hf1–N5": 1.89}, "bader_charge_e": -1.35, "bader_charges_e": {"Hf1": 1.86, "I2": -0.59, "I3": -0.64, "I4": -0.59, "N5": -1.39}, "work_function_eV": {"clean": 2.87, "with_it": 4.12}, "d_band_centre_of_the_bonded_atoms_when_clean_eV": 1.44, "largest_move_of_a_slab_atom_Å": 0.37, "wavenumbers_cm-1": "29 41 47 60 71 84 90 99 113 116 156 164 234 619 750", "poses_and_their_eV_above_it_on_the_structures_mesh": [["Hf to 4 Hf and 1 N; I to 1 Hf (×3); N to 1 Hf", 0.0], ["Hf to 1 Hf; I to 1 Hf (×2); N to 1 Hf", 1.18]], "structure_Å": "Hf1 0.00 0.00 2.28; I2 2.59 -1.12 2.91; I3 1.36 2.74 2.89; I4 -2.46 1.39 2.91; N5 -0.84 -1.69 2.16; Hf(s) -2.01 1.21 -0.04; Hf(s) -0.97 -1.96 0.21; Hf(s) 1.13 2.25 -0.03; Hf(s) 2.18 -0.88 -0.04; N(s) 0.08 0.16 0.12"}, "run_times": ["a search for a fragment's poses with the learned potential PET-MAD (85 atoms): 443 s on 16 vCPUs (AMD EPYC).", "relaxations with a learned potential, and not DFT (85 atoms): 26 s on one shared H100.", "rev-vdW-DF2 relaxation of a slab, 3 runs (80 to 85 atoms): 41 to 241 s each on 16 vCPUs (AMD EPYC).", "rev-vdW-DF2 single point on a slab, with a search for lower electronic states, 3 runs (80 to 85 atoms): 50 to 641 s each on 16 vCPUs (AMD EPYC, Intel Xeon).", "r²SCAN+rVV10 single point on a slab, with a search for lower electronic states, 2 runs (80 to 85 atoms): 185 to 228 s each on 16 vCPUs (AMD EPYC).", "optB88-vdW single point on a slab, with a search for lower electronic states, 2 runs (80 to 85 atoms): 68 to 92 s each on 16 vCPUs (AMD EPYC).", "RPBE single point on a slab, with a search for lower electronic states, 2 runs (80 to 85 atoms): 60 to 122 s each on 16 vCPUs (AMD EPYC, Intel Xeon).", "rev-vdW-DF2 force constants of an adsorbate by finite differences in the DFT code (85 atoms): 858 s on 16 vCPUs (Intel Xeon)."]}